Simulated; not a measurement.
{"formula": "OsSe2", "space_group": "Pa-3", "property": "relaxed structure and ground state", "method": {"name": "r²SCAN+D4", "program": "dft", "in_general": "The crystal is relaxed with density functional theory in a plane-wave PAW code, using r²SCAN+D4, with spin. That is r²SCAN, a meta-GGA functional, with the D4 correction for dispersion forces. DFT starts from a learned potential's guess (PET-MAD or PET-OMat) where that lies near the starting structure, and from the starting structure too where the guess goes far. A few collinear magnetic orders are tried wherever a moment survives, and the relaxation keeps the starting symmetry unless such an order lowers it. All this is at 0 K, for perfectly ordered crystals, without zero-point energy, spin–orbit coupling or a Hubbard U. D4 adds an attraction between pairs of atoms, whose strength goes by their elements, their numbers of neighbours and their estimated charges, and a term for triples. For many elements the pairs' strength can change abruptly with the number of neighbours, which put steps of up to 40 meV per atom in the energies of their measured crystals as we scaled the cells. Such steps turned up with Be, Na, Mg, K, Ca, Cr, Mn, Fe, Co, Ni, Rb, Sr, Tc, Ru, Pd, In, Sn, Cs, Ba, Eu, Re, Os, Tl and Pb, though seldom with some of them. Smaller ones, of up to about 7 meV per atom, also turned up with some of the other elements, most often Mo and W."}, "notes": ["The dispersion term of r²SCAN+D4 can change abruptly with an atom's number of neighbours. As we scaled measured crystals' cells, this put steps of up to 13 meV per atom in the energies of some with Os. We didn't check this crystal or its elements' references for such a step. One could make its cell and energy wrong."], "structure": {"cell": {"a": 5.997}, "sites": [["Os", "4a", 0, 0, 0], ["Se", "8c", 0.3791, 0.3791, 0.3791]], "relaxed_in": "r²SCAN+D4", "starting_structure": "a measured one from the Crystallography Open Database", "before_relaxation": {"space_group": "Pa-3", "cell": {"a": 5.946}, "sites": [["Os", "4a", 0, 0, 0], ["Se", "8c", 0.382, 0.382, 0.382]]}}, "values": {"volume_Å3_per_atom": 17.98, "density_g_per_cm3": 10.72, "formation_energy_eV_per_atom": -0.305, "band_gap_eV": 0.0, "magnetic_order": "none"}, "measured": ["Measured at an unlisted temperature: a = 5.946 Å (Stassen and Heyding, Canadian Journal of Chemistry, 1968; COD 9012407). The relaxed volume is 2.6% larger. In the measured cell, the relaxed fractional coordinates put every atom within 0.03 Å of its measured place."], "notes_on_the_results": {"notes": ["Relaxed OsSe₂: space group Pa-3, 12 atoms in the primitive cell, 17.98 Å³ per atom, 10.72 g/cm³", "Neighbours: Os has 6 Se at 2.49 Å [OsSe₆ octahedron, angles 85 to 95°]. Se has 3 Os at 2.49 Å and 1 Se at 2.51 Å.", "Formation energy: −0.305 eV per atom, from hcp Os (space group P6_3/mmc) and trigonal Se (space group P3_121).", "Magnetism: no moments. No lower state came from starting with parallel spins.", "Band gap (r²SCAN+D4): none, or under 0.05 eV, as the valence and conduction bands touch or nearly do. The density of states at the Fermi level, averaged over about 0.1 eV, is under 0.02 per eV per atom."]}, "run_times": {"this_calculation": ["r²SCAN+D4 single point, 5 runs (12 atoms): from 11 s (54 k-points, spin-polarised) to 20 s (432 k-points) on 4 vCPUs (AMD EPYC), summing to 78 s.", "r²SCAN+D4 relaxation (12 atoms, 250 k-points, 4 steps): 13 s on 16 vCPUs (Intel Xeon).", "r²SCAN+D4 single point with band energies, 2 runs (12 atoms, 250 k-points): 5 s (bands at 69 k-points) and 26 s (bands at 196 k-points) on 16 vCPUs (AMD EPYC).", "r²SCAN+D4 single point with band energies, 2 runs (12 atoms, 250 k-points, bands at 9 k-points): 9 s each on 4 vCPUs (AMD EPYC).", "Together these used 18 vCPU-minutes."]}}